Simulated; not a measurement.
{"formula": "BiIrS", "space_group": "P2_13", "property": "surface energy and band edges", "of": {"face": "(2 1 0)", "termination": "Ir, with Bi2S2 at 0.97 Å beneath it as cut"}, "method": {"name": "r²SCAN on a slab", "program": "dft", "known_error": "In our r²SCAN tests on ten faces, ionisation energies were 0.8 eV too low on average and up to 1.7 (MgO and ZnO), and seven faces' affinities 0.4 eV off on average and up to 1.2; the surface energy is untested."}, "notes": ["The band edges are the crystal's own, and leave out the face's states in the gap.", "The cut parts a slightly buckled plane of atoms, and a face that ends in the whole plane can have very different values.", "The cut breaks 7.0 Bi–Ir (2.69 Å), 4.7 Ir–S (2.46 Å) and 2.3 Bi–S (2.64 Å) bonds per nm², for the two new faces together.", "The slab is bare and stoichiometric. A learned potential (PET-OMat) chose its cut and starting positions, from which r²SCAN relaxed it, with its middle held. A reconstruction may have been missed.", "The remaining notes are on the crystal's structure and ground state.", "Without spin–orbit coupling, the gap in r²SCAN of a compound of Pb, Bi or Po can be far wider than the real one, as it is in PbTe and Bi₂Te₃.", "With spin–orbit coupling a gap in r²SCAN is usually too narrow, so it needn't be nearer the real one than the gap without."], "caution": "Some of these results are doubtful; see the notes after them.", "structure": {"cell": {"a": 6.185}, "sites": [["Bi", "4a", 0.3711, 0.3711, 0.3711], ["Ir", "4a", 0.0217, 0.0217, 0.0217], ["S", "4a", 0.6175, 0.6175, 0.6175]], "relaxed_in": "r²SCAN", "starting_structure": "a calculated one from the Materials Project", "slab": {"atoms": 144, "thickness_A": 16.6, "surface_cell": {"a": 12.37, "b": 13.83, "gamma": 90.0}}}, "values": {"surface_energy_J_per_m2": 1.0, "ionisation_energy_eV": 4.84, "electron_affinity_eV": 3.88, "gap_at_face_eV": 0.57, "filled_surface_states_above_valence_top_eV": 0.11, "empty_surface_states_below_conduction_bottom_eV": 0.27, "tensile_surface_stress_averaged_over_directions_N_per_m": 0.5, "outer_atoms_move_out_from_slab_middle_A": {"Ir": -1.32}}, "ground_state": {"method": "r²SCAN", "program": "dft", "energy_above_hull_meV_per_atom": 0, "magnetic_order": "none"}, "notes_on_the_results": {"notes": ["Relaxing forms new Bi–Ir bonds of 2.62 Å in place of severed ones.", "It moves Ir atoms by up to 1.5 Å, so the values are of a face that has rearranged, and may no longer end as it was cut.", "HSE06 wasn't run on this slab, and so gives no band edges, but it gives the crystal a gap of 1.41 eV. In our tests on eight semiconductors of Ru or Ir, HSE06's gaps were 0.3 eV wider than measured on average, and r²SCAN's were the nearer in six.", "The values leave out spin–orbit coupling, which takes the crystal's gap from 0.96 to 0.78 eV, and can move both band edges."]}, "run_times": {"this_property": ["The learned potential PET-OMat, first guess at the structure, which DFT may not use (12 atoms): 14 s on 4 vCPUs (AMD EPYC).", "The learned potential PET-OMat, screening and relaxations of candidate slabs, 3 runs (at most 128 atoms): from 35 s (1 face) to 3.1 min (7 faces) on 16 vCPUs, summing to 4.7 min.", "r²SCAN relaxation in a fixed cell, 7 runs (cell with vacuum): from 22 s (24 atoms, 9 k-points, 5 steps) to 4.5 min (144 atoms, 4 k-points, 6 steps) on 16 vCPUs (AMD EPYC), summing to 14 min.", "r²SCAN single point, 9 runs: from 21 s (24 atoms, 25 k-points, cell with vacuum) to 3.3 min (60 atoms, 63 k-points, cell with vacuum) on 16 vCPUs (AMD EPYC), summing to 12 min.", "r²SCAN single point, 2 runs: 26 s (12 atoms, 150 k-points) and 27 s (24 atoms, 9 k-points, cell with vacuum) on 4 vCPUs (AMD EPYC).", "r²SCAN single point with band energies, 3 runs (cell with vacuum): from 48 s (36 atoms, 25 k-points, bands at 16 k-points) to 13 min (144 atoms, 9 k-points, bands at 12 k-points) on 16 vCPUs (AMD EPYC), summing to 17 min.", "r²SCAN single point with band energies, 2 runs (12 atoms, bands at 1 k-point): 11 s (54 k-points) and 11 s (32 k-points) on 4 vCPUs (AMD EPYC).", "HSE06 single point with band energies (12 atoms, 54 k-points, bands at 4 k-points): 43 s on 16 vCPUs (AMD EPYC).", "HSE06 single point, 2 runs (cell with vacuum): 5.2 min (24 atoms, 9 k-points) and 30 min (36 atoms, 12 k-points) on 16 vCPUs (AMD EPYC).", "Together these used 23 vCPU-hours.", "These runs were for 3 cuts of its faces together."]}}